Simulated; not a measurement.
{"series": "W_ad in monolayer WSe₂", "what_changes": "the biaxial strain", "about": "These values are gathered from the members' own records, and the series may have further members that aren't given here. A pair of members is compared in the methods that have both. The methods disagree on it if two put it in opposite orders, each by more than any stated margin, and it's otherwise too close to tell if one is within that margin. Signs are counted likewise. A percentage is null where the mean size is within the margin. Agreement between methods doesn't show that they're right.", "quantities": [{"quantity": "the neutral defect's formation energy, with every element from its own phase, in eV", "methods_and_checks": ["Plane-wave DFT, of single defects or pairs in free-standing monolayers, in cells of 72 to 252 sites at Γ, with no spin–orbit coupling. Each charge's lowest shape and spin was searched for, and charged cells are corrected to a lone defect. HSE06, r²SCAN+rVV10 and rev-vdW-DF2 are relaxed on their own lattices. The screened hybrid, whose exact exchange follows the sheet's screening, is a single point on HSE06's structure. X_Y is X on a site of Y, v a vacancy, ad an adatom and i an interstitial. The levels missed their lab check, by about 15% of the gap against 12 that were measured on substrates, and ordered those no better than chance. HSE06's type of doping was right in 24 of 26 cases. No formation energy was checked against a measurement."], "members": [{"member": "-2%", "note": "At the charge 0 the same atoms were 3.1 eV lower as another defect, in HSE06, which isn't counted.", "HSE06": 7.11, "r²SCAN+rVV10": 7.25, "rev-vdW-DF2": 7.47}, {"member": "0%", "note": "At the charge 0 the same atoms were 2.4 eV lower as another defect, in HSE06, which isn't counted.", "HSE06": 6.54, "r²SCAN+rVV10": 6.44, "rev-vdW-DF2": 6.09}, {"member": "+2%", "note": "At the charge 0 the same atoms were 1.9 eV lower as another defect, in HSE06, which isn't counted.", "HSE06": 6.0, "r²SCAN+rVV10": 5.93, "rev-vdW-DF2": 5.62}, {"member": "+4%", "note": "At the charge 0 the adatom has sunk in and pushed the atom under it towards the other face, nearly as a split interstitial, so this isn't a plain adatom's value. At the charge 0 the same atoms were 2.4 eV lower as another defect, in HSE06, which isn't counted.", "HSE06": 5.44, "r²SCAN+rVV10": 5.39, "rev-vdW-DF2": 5.13}], "agreement": {"margin": 0.1, "all methods": {"on_each_member's_sign": {"agree": 4, "disagree": 0}, "on_each_pair's_order": {"agree": 6, "disagree": 0}}, "r²SCAN+rVV10 against HSE06": {"on_each_member's_sign": {"agree": 4, "disagree": 0}, "on_each_pair's_order": {"agree": 6, "disagree": 0}, "mean_difference": -0.02, "mean_absolute_difference_as_percent_of_the_mean_size": 1.4, "mean_absolute_difference_in_changes_between_members_as_percent_of_their_mean_size": 13.3}, "rev-vdW-DF2 against HSE06": {"on_each_member's_sign": {"agree": 4, "disagree": 0}, "on_each_pair's_order": {"agree": 6, "disagree": 0}, "mean_difference": -0.195, "mean_absolute_difference_as_percent_of_the_mean_size": 6.0, "mean_absolute_difference_in_changes_between_members_as_percent_of_their_mean_size": 45.0}}}, {"quantity": "the (+1/0) level, in eV above the middle of each method's own gap", "methods_and_checks": ["Plane-wave DFT, of single defects or pairs in free-standing monolayers, in cells of 72 to 252 sites at Γ, with no spin–orbit coupling. Each charge's lowest shape and spin was searched for, and charged cells are corrected to a lone defect. HSE06, r²SCAN+rVV10 and rev-vdW-DF2 are relaxed on their own lattices. The screened hybrid, whose exact exchange follows the sheet's screening, is a single point on HSE06's structure. X_Y is X on a site of Y, v a vacancy, ad an adatom and i an interstitial. The levels missed their lab check, by about 15% of the gap against 12 that were measured on substrates, and ordered those no better than chance. HSE06's type of doping was right in 24 of 26 cases. No formation energy was checked against a measurement."], "members": [{"member": "-2%", "note": "HSE06's gap is 2.15 eV. At the charge 0 the same atoms were 3.1 eV lower as another defect, in HSE06, which isn't counted.", "HSE06": -0.49, "screened hybrid": -0.55, "r²SCAN+rVV10": -0.58, "rev-vdW-DF2": -0.5}, {"member": "0%", "note": "HSE06's gap is 2.08 eV. At the charge +1 the same atoms were 1.9 eV lower as another defect, in HSE06, which isn't counted. At the charge 0 the same atoms were 2.4 eV lower as another defect, in HSE06, which isn't counted.", "HSE06": -0.5, "screened hybrid": -0.47, "r²SCAN+rVV10": -0.48, "rev-vdW-DF2": -0.52}, {"member": "+2%", "note": "HSE06's gap is 1.79 eV. At the charge +1 the same atoms were 1.4 eV lower as another defect, in HSE06, which isn't counted. At the charge 0 the same atoms were 1.9 eV lower as another defect, in HSE06, which isn't counted.", "HSE06": -0.49, "screened hybrid": -0.46, "r²SCAN+rVV10": -0.48, "rev-vdW-DF2": -0.52}, {"member": "+4%", "note": "HSE06's gap is 1.49 eV. At the charge 0 the adatom has sunk in and pushed the atom under it towards the other face, nearly as a split interstitial, so this isn't a plain adatom's value. At the charge +1 the same atoms were 1.0 eV lower as another defect, in HSE06, which isn't counted. At the charge 0 the same atoms were 2.4 eV lower as another defect, in HSE06, which isn't counted.", "HSE06": -0.51, "screened hybrid": -0.49, "r²SCAN+rVV10": -0.54, "rev-vdW-DF2": -0.55}], "agreement": {"margin": 0.1, "all methods": {"on_each_member's_sign": {"agree": 4, "disagree": 0}, "on_each_pair's_order": {"agree": 0, "disagree": 0, "too_close_to_tell": 6}}, "screened hybrid against HSE06": {"on_each_member's_sign": {"agree": 4, "disagree": 0}, "on_each_pair's_order": {"agree": 0, "disagree": 0, "too_close_to_tell": 6}, "mean_difference": 0.005, "mean_absolute_difference_as_percent_of_the_mean_size": 7.0, "mean_absolute_difference_in_changes_between_members_as_percent_of_their_mean_size": null}, "r²SCAN+rVV10 against HSE06": {"on_each_member's_sign": {"agree": 4, "disagree": 0}, "on_each_pair's_order": {"agree": 0, "disagree": 0, "too_close_to_tell": 6}, "mean_difference": -0.0225, "mean_absolute_difference_as_percent_of_the_mean_size": 7.5, "mean_absolute_difference_in_changes_between_members_as_percent_of_their_mean_size": null}, "rev-vdW-DF2 against HSE06": {"on_each_member's_sign": {"agree": 4, "disagree": 0}, "on_each_pair's_order": {"agree": 0, "disagree": 0, "too_close_to_tell": 6}, "mean_difference": -0.025, "mean_absolute_difference_as_percent_of_the_mean_size": 5.0, "mean_absolute_difference_in_changes_between_members_as_percent_of_their_mean_size": null}}}, {"quantity": "the (0/-1) level, in eV above the middle of each method's own gap", "methods_and_checks": ["Plane-wave DFT, of single defects or pairs in free-standing monolayers, in cells of 72 to 252 sites at Γ, with no spin–orbit coupling. Each charge's lowest shape and spin was searched for, and charged cells are corrected to a lone defect. HSE06, r²SCAN+rVV10 and rev-vdW-DF2 are relaxed on their own lattices. The screened hybrid, whose exact exchange follows the sheet's screening, is a single point on HSE06's structure. X_Y is X on a site of Y, v a vacancy, ad an adatom and i an interstitial. The levels missed their lab check, by about 15% of the gap against 12 that were measured on substrates, and ordered those no better than chance. HSE06's type of doping was right in 24 of 26 cases. No formation energy was checked against a measurement."], "members": [{"member": "-2%", "note": "HSE06's gap is 2.15 eV. At the charge 0 the same atoms were 3.1 eV lower as another defect, in HSE06, which isn't counted.", "HSE06": 1.24, "screened hybrid": 1.21, "r²SCAN+rVV10": 1.1, "rev-vdW-DF2": 0.85}, {"member": "0%", "note": "HSE06's gap is 2.08 eV. At the charge 0 the same atoms were 2.4 eV lower as another defect, in HSE06, which isn't counted. At the charge -1 the same atoms were 1.3 eV lower as another defect, in r²SCAN+rVV10's rough search, which isn't counted.", "HSE06": 0.54, "screened hybrid": 0.56, "r²SCAN+rVV10": 0.54, "rev-vdW-DF2": 0.53}, {"member": "+2%", "note": "HSE06's gap is 1.79 eV. At the charge 0 the same atoms were 1.9 eV lower as another defect, in HSE06, which isn't counted. At the charge -1 the same atoms were 0.2 eV lower as another defect, in HSE06, which isn't counted.", "HSE06": 0.58, "screened hybrid": 0.6, "r²SCAN+rVV10": 0.58, "rev-vdW-DF2": 0.58}, {"member": "+4%", "note": "No such level was found in or near the gap."}], "agreement": {"margin": 0.1, "all methods": {"on_each_member's_sign": {"agree": 3, "disagree": 0}, "on_each_pair's_order": {"agree": 2, "disagree": 0, "too_close_to_tell": 1}}, "screened hybrid against HSE06": {"on_each_member's_sign": {"agree": 3, "disagree": 0}, "on_each_pair's_order": {"agree": 2, "disagree": 0, "too_close_to_tell": 1}, "mean_difference": 0.00333, "mean_absolute_difference_as_percent_of_the_mean_size": 3.0, "mean_absolute_difference_in_changes_between_members_as_percent_of_their_mean_size": 7.1}, "r²SCAN+rVV10 against HSE06": {"on_each_member's_sign": {"agree": 3, "disagree": 0}, "on_each_pair's_order": {"agree": 2, "disagree": 0, "too_close_to_tell": 1}, "mean_difference": -0.0467, "mean_absolute_difference_as_percent_of_the_mean_size": 5.9, "mean_absolute_difference_in_changes_between_members_as_percent_of_their_mean_size": 20.0}, "rev-vdW-DF2 against HSE06": {"on_each_member's_sign": {"agree": 3, "disagree": 0}, "on_each_pair's_order": {"agree": 2, "disagree": 0, "too_close_to_tell": 1}, "mean_difference": -0.133, "mean_absolute_difference_as_percent_of_the_mean_size": 16.9, "mean_absolute_difference_in_changes_between_members_as_percent_of_their_mean_size": 55.7}}}]}